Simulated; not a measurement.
{"formula": "Ni4CuAl3", "space_group": "P4/mmm", "property": "Bader charges", "method": {"name": "r²SCAN, with Bader's analysis of the density", "program": "our DFT code", "known_error": "In our tests on over 100 crystals, our DFT code's and VASP's mean charges of an element differed by 0.01 e in the median, and by about 0.3 e at most, in perchlorates, where our DFT code's match a calculation with all the electrons."}, "notes": ["Sites are numbered by element in the order of the structure's list, and are given only where an element's atoms differ by 0.05 e or more.", "A Bader charge is not an oxidation state: in a salt it's usually smaller, and in an alloy it also counts how the atoms share the space.", "Our own script averages the atoms' charges, and gives any maximum of the density on a bond between two like atoms of a non-metal or metalloid to those atoms.", "Electrons between the atoms, as in an electride, count as an atom's unless the density has a maximum there."], "values": {"mean_charges_e": {"Ni": -1.42, "Cu": -0.05, "Al": 1.91}, "charges_of_unlike_sites_e": {"Ni1": -1.03, "Ni2": -1.81, "Al1": 1.87, "Al2": 1.93}, "mean_basin_volumes_Å3": {"Ni": 16.0, "Cu": 11.2, "Al": 5.6}}, "structure": {"cell": {"a": 2.858, "c": 11.262}, "sites": [["Ni", "2g", 0, 0, 0.1234], ["Ni", "2g", 0, 0, 0.3727], ["Cu", "1c", 0.5, 0.5, 0], ["Al", "1d", 0.5, 0.5, 0.5], ["Al", "2h", 0.5, 0.5, 0.2438]], "relaxed_in": "r²SCAN", "starting_structure": "a calculated one from the Alexandria database"}, "ground_state": {"method": "r²SCAN", "program": "our DFT code", "energy_above_hull_meV_per_atom": 25, "magnetic_order": "none"}, "run_times": {"this_property": ["Our DFT code, r²SCAN single point with Bader charges (8 atoms, 864 k-points): 28 s on 4 vCPUs (AMD EPYC)."]}}